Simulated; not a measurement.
{"formula": "BaGa2Si2O8", "space_group": "C2/c", "property": "relaxed structure and ground state", "method": {"name": "PBE", "program": "dft", "in_general": "The crystal is relaxed with density functional theory in a plane-wave PAW code, using PBE, a GGA functional, with spin. DFT starts from a learned potential's guess (PET-MAD or PET-OMat) where that lies near the starting structure, and from the starting structure too where the guess goes far. A few collinear magnetic orders are tried wherever a moment survives, and the relaxation keeps the starting symmetry unless such an order lowers it. All this is at 0 K, for perfectly ordered crystals, without zero-point energy, spin–orbit coupling, a Hubbard U or long-range dispersion forces."}, "structure": {"cell": {"a": 13.646, "b": 13.397, "c": 8.833, "beta": 100.74}, "sites": [["Ba", "8f", 0.1856, 0.2512, 0.2139], ["Ga", "8f", 0.0761, 0.1247, 0.5351], ["Ga", "8f", 0.13, 0.434, 0.8864], ["Si", "8f", 0.0768, 0.3619, 0.521], ["Si", "8f", 0.1441, 0.0717, 0.9055], ["O", "8f", 0.0445, 0.3672, 0.9923], ["O", "8f", 0.0608, 0.1207, 0.9964], ["O", "8f", 0.1077, 0.25, 0.4671], ["O", "8f", 0.1163, 0.4308, 0.3905], ["O", "8f", 0.1336, 0.0494, 0.3999], ["O", "8f", 0.1379, 0.3823, 0.6958], ["O", "8f", 0.1441, 0.1192, 0.7349], ["O", "8f", 0.2497, 0.1169, 0.0049]], "relaxed_in": "PBE", "starting_structure": "a measured one from the Crystallography Open Database", "before_relaxation": {"space_group": "C2/c", "cell": {"a": 13.468, "b": 13.212, "c": 8.726, "beta": 100.88}, "sites": [["Ba", "8f", 0.1848, 0.2497, 0.2153], ["Ga", "8f", 0.0763, 0.1245, 0.5335], ["Ga", "8f", 0.1311, 0.4343, 0.8858], ["Si", "8f", 0.0763, 0.3628, 0.5206], ["Si", "8f", 0.144, 0.0694, 0.9024], ["O", "8f", 0.0448, 0.3687, 0.9911], ["O", "8f", 0.0597, 0.1175, 0.9943], ["O", "8f", 0.1061, 0.2502, 0.4688], ["O", "8f", 0.1159, 0.4308, 0.3897], ["O", "8f", 0.1349, 0.0521, 0.398], ["O", "8f", 0.1383, 0.3838, 0.6954], ["O", "8f", 0.1434, 0.1179, 0.7317], ["O", "8f", 0.2499, 0.1159, 0.0041]]}}, "values": {"volume_Å3_per_atom": 15.26, "density_g_per_cm3": 3.86, "formation_energy_eV_per_atom": -2.536, "band_gap_eV": 4.02, "least_direct_gap_eV": 4.04, "magnetic_order": "none"}, "measured": ["Measured at an unlisted temperature: a = 13.468 Å, b = 13.212 Å, c = 8.726 Å and β = 100.88° (Kroll et al., Acta Crystallographica B 34, 359, 1978; COD 2106371). The relaxed volume is 4.0% larger. In the measured cell, the relaxed fractional coordinates put every atom within 0.05 Å of its measured place."], "notes_on_the_results": {"notes": ["Relaxed BaGa₂Si₂O₈: space group C2/c, 52 atoms in the primitive cell, 15.26 Å³ per atom, 3.86 g/cm³", "Neighbours: Ba has 9 O at 2.65 to 3.31 Å [1 more O at 3.60 Å]. Ga1 and Ga2 have 4 O at 1.82 to 1.87 Å [GaO₄, with angles of 98 to 118°]. Si1 and Si2 have 4 O at 1.63 to 1.66 Å [SiO₄ tetrahedron, angles 100 to 116°]. O1, O2, O3 and O7 have 1 Si at 1.64 to 1.65 Å, 1 Ga at 1.84 to 1.86 Å (Si–O–Ga 130 to 145°) and 1 Ba at 2.65 to 2.92 Å. O4, O5 and O6 have 1 Si at 1.63 to 1.64 Å, 1 Ga at 1.82 to 1.85 Å (Si–O–Ga 125 to 145°) and 1 Ba at 2.99 to 3.31 Å. O8 has 1 Si at 1.66 Å, 1 Ga at 1.87 Å (Si–O–Ga 137°) and 2 Ba at 2.83 and 2.88 Å. The shortest Ga–Si distance is 3.08 Å, Ba–Si 3.60 Å, Ba–Ga 3.75 Å and Ga–Ga 3.90 Å.", "Formation energy: −2.536 eV per atom, from bcc Ba (space group Im-3m), α-Ga (space group Cmce), Si (space group Fd-3m) and O₂ molecules.", "Magnetism: no moments survive from a start with parallel spins.", "Band gap (PBE): 4.02 eV, indirect, from the zone-boundary point k = (1, 0, 0) to Γ. The least direct gap is 4.04 eV, at Γ. Here k is in the reciprocal axes of the conventional cell."]}, "run_times": {"this_calculation": ["The learned potential PET-MAD, first guess at the structure, which DFT may not use (52 atoms): 23 s on 4 vCPUs (AMD EPYC).", "PBE single point, 2 runs (52 atoms): 17 s (18 k-points, spin-polarised) and 22 s (54 k-points) on 16 vCPUs.", "PBE relaxation (52 atoms, 18 k-points, 6 steps): 17 s on 16 vCPUs (AMD EPYC).", "PBE single point with band energies, 2 runs (52 atoms, 12 k-points): 12 s (bands at 19 k-points) and 31 s (bands at 59 k-points) on 16 vCPUs.", "Together these used 28 vCPU-minutes."]}}